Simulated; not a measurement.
{"formula": "MnSc2PuO8", "space_group": "Cmmm", "property": "relaxed structure and formation energy", "method": {"name": "r²SCAN", "program": "dft", "known_error": "On compounds of Pa to Cm in our tests, with or without rVV10, it missed over 50 measured formation enthalpies by 0.07 to 0.08 eV per atom and 147 volumes by 2.2% on average."}, "notes": ["A learned potential took the relaxation's first steps, and DFT finished it. No distortion of lower symmetry was looked for, except any that an order of spins or orbitals brings, so the crystal may be unstable against one.", "The values with spin–orbit coupling rest on a further run, with no atom moved and the spins started along c. All the others leave it out. With Pa to Cm we haven't tested the coupling's effect on the formation energy against measurement, and it can differ much between functionals and between programs.", "The hull is built from a list of measured and predicted phases of these elements, in the same method. Most of those were relaxed by a learned potential and then loosely by DFT, which in a few left the potential's cell as it was.", "In our tests the cohesive energies of 22 transition metals missed by 0.4 eV per atom on average, and a compound carries its elements' errors in proportion.", "In our tests the cohesive energies of Th to Cm missed by up to 1 eV per atom.", "The density takes Pu's mass number as 244.", "A label such as O1 counts that element's sites, in the structure's order.", "Our list of phases has no other structure of this formula, so none was compared.", "A partly filled 5f shell has several states in r²SCAN, and a calculation can end in one that is up to 0.1 eV per atom above the lowest, with another gap and another ranking of the magnetic orders.", "The moments on plutonium are the spins alone, without the orbital moment, which opposes the spin and is usually as large or larger. The real moments on plutonium, and their order, may be quite different, or they may vanish.", "Plutonium has no stable isotope, so this crystal is radioactive.", "r²SCAN can choose the wrong magnetic order, or give one to a crystal that really has none."], "values": {"formation_energy_eV_per_atom": -2.929, "energy_above_hull_meV_per_atom": 89, "cohesive_energy_eV_per_atom": 6.03, "band_gap_eV": 0.51, "gap_is_direct": false, "least_direct_gap_eV": 0.76, "density_g_per_cm3": 6.08, "volume_Å3_per_atom": 11.77, "magnetic_order": "ferromagnetic", "kind_of_order_is_decided_in_this_method": true, "net_moment_μB_per_formula_unit": 5.0, "formation_energy_with_spin_orbit_eV_per_atom": -2.97, "band_gap_with_spin_orbit_eV": 0.54, "dimensions_of_bonding": 3, "is_polar": false, "nearest_neighbours_Å": {"Mn–O": 1.89, "Pu–O": 2.0, "Sc–O": 2.02}, "neighbours": {"Mn": "6 O (2 at 1.89 and 4 at 1.92 Å) [MnO₆ octahedron, angles 80 to 100°]", "Sc": "6 O (2 at 2.02 and 4 at 2.14 Å) [ScO₆ octahedron, angles 74 to 99°]", "Pu": "6 O (2 at 2.00 and 4 at 2.11 Å) [PuO₆ octahedron, angles 72 to 108°]", "O1": "1 Mn at 1.89 Å and 2 Sc at 2.02 Å", "O2": "1 Pu at 2.00 Å and 2 Sc at 2.14 Å", "O3": "1 Mn at 1.92 Å, 1 Pu at 2.11 Å and 1 Sc at 2.14 Å"}, "shortest_distances_of_other_pairs_Å": {"Sc–Sc": 2.93, "Mn–Pu": 3.17, "Mn–Sc": 3.6, "Sc–Pu": 3.7}, "lowest_mixture_of_other_formulas": [{"formula": "Mn2Sc2O7", "space_group": "Fd-3m", "share_of_atoms": 0.458, "formation_energy_eV_per_atom": -2.874, "structure_is_from": "the Materials Project"}, {"formula": "PuO2", "space_group": "Fm-3m", "share_of_atoms": 0.25, "formation_energy_eV_per_atom": -3.581, "structure_is_from": "the Materials Project"}, {"formula": "Sc2O3", "space_group": "Ia-3", "share_of_atoms": 0.208, "formation_energy_eV_per_atom": -3.857, "structure_is_from": "the Materials Project"}, {"formula": "O2", "space_group": "C2/m", "share_of_atoms": 0.083, "formation_energy_eV_per_atom": -0.028, "structure_is_from": "the Materials Project"}], "energy_above_that_mixture_meV_per_atom": 89}, "structure": {"cell": {"a": 6.572, "b": 6.77, "c": 6.348}, "sites": [["Mn", "2a", 0, 0, 0], ["Sc", "4l", 0, 0.5, 0.231], ["Pu", "2d", 0, 0, 0.5], ["O", "4g", 0.2876, 0, 0], ["O", "4h", 0.3038, 0, 0.5], ["O", "8n", 0, 0.1834, 0.2313]], "relaxed_in": "r²SCAN", "before_relaxation": {"source": "a calculated one from the Alexandria database", "space_group": "Cmmm", "cell": {"a": 6.667, "b": 6.914, "c": 6.383}, "sites": [["Mn", "2a", 0, 0, 0], ["Sc", "4l", 0, 0.5, 0.2339], ["Pu", "2d", 0, 0, 0.5], ["O", "4g", 0.292, 0, 0], ["O", "4h", 0.3034, 0, 0.5], ["O", "8n", 0, 0.1846, 0.2413]]}}, "notes_on_the_results": {"notes": ["Through its 6 O, Mn shares edges with 2 Pu, and corners with 8 Sc. Through its 6 O, Sc shares edges with 2 Sc, and corners with 4 Mn and 4 Pu. Through its 6 O, Pu shares edges with 2 Mn, and corners with 8 Sc.", "The formation energy is relative to antiferromagnetic δ-Mn (lower in r²SCAN than its usual form), hcp Sc (ferromagnetic in r²SCAN, unlike the real metal; the moments lower that metal by about 40 meV per Sc atom), distorted δ-Pu (not its usual form, antiferromagnetic in r²SCAN, unlike the real metal) and O₂ molecules.", "The band gap is indirect, from a point near k = (0.67, 0.17, 0) to the zone-boundary point k = (0, 1, 0.5). Both edges of the gap belong to the majority spin. The least direct gap within one spin lies at a point near k = (0.46, 0, 0). r²SCAN puts the filled 5f levels of plutonium too high and the empty ones too low, so the real gap may be much wider than r²SCAN's, as it was by 1.5 to 2 eV in our tests of three dioxides. Here k is in the reciprocal axes of the conventional cell.", "Spin–orbit coupling changes the gap by at most a third, and on average narrows the direct gaps by under a third of the least one, so the bands are taken not to be inverted by it."]}, "run_times": {"relaxation_and_ground_state": ["The learned potential PET-OMat, first guess at the structure, which DFT may not use (12 atoms): 10 s on 4 vCPUs (AMD EPYC).", "r²SCAN single point, 12 runs (12 atoms): from 17 s (72 k-points, spin-polarised) to 76 s (256 k-points, spin-polarised) on 4 vCPUs, summing to 9.4 min.", "r²SCAN single point, 32 runs (spin-polarised): from 10 s (24 atoms, 90 k-points, light settings) to 2.6 min (48 atoms, 48 k-points, light settings) on 16 vCPUs, summing to 24 min.", "r²SCAN relaxation, 4 runs (spin-polarised): from 36 s (12 atoms, 256 k-points, 7 steps) to 5.6 min (48 atoms, 64 k-points, 7 steps) on 16 vCPUs, summing to 12 min.", "r²SCAN single point with band energies, 2 runs (12 atoms, 256 k-points, spin-polarised): 8 s (bands at 31 k-points) and 23 s (bands at 144 k-points) on 16 vCPUs.", "r²SCAN single point with band energies (12 atoms, 96 k-points, bands at 17 k-points, spin-polarised): 38 s on 4 vCPUs (Intel Xeon).", "r²SCAN+SOC single point with band energies, 2 runs (12 atoms, 96 k-points): 63 s (bands at 17 k-points) and 3.2 min (with a search for the band edges over many further k-points) on 16 vCPUs (Intel Xeon).", "Together these used 12 vCPU-hours."]}}